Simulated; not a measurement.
{"formula": "V2Ru3Ge", "space_group": "Cmmm", "property": "magnetic ground state among collinear orders", "method": {"name": "r²SCAN", "program": "dft", "known_error": "On metals of V to Ni other than oxides and halides in our tests, it told rightly whether a magnet has a net moment or is an antiferromagnet in 82 of 96, made strong magnets' net moments 14% too large on average, and gave moments to 13 of 22 that have no magnetic order. Its competing phases and elements may have used any of our builds. Put on one zero, their energies agreed within 0.13 meV per atom in nine of ten, but about one magnetic run in fifty ended in another state."}, "notes": ["The moments are spins alone, and a site's is that within a sphere whose radius is about 0.4 of its atom's shortest bond.", "A label such as V1 counts that element's sites, in the structure's order.", "The polarisation is averaged over about 0.1 eV.", "Moments that are too large can reverse the polarisation's sign, as they do in iron.", "In our tests r²SCAN made most magnetic metals' net moments too large, a few by over half. A weak moment can be several times too large, and even a large one may not be real."], "caution": "Some of these results are doubtful; see the notes after them.", "values": {"magnetic_order": "ferrimagnetic", "kind_of_order_is_decided_in_this_method": false, "net_moment_μB_per_formula_unit": 0.69, "magnetisation_T": 0.1, "site_moments_μB": {"V1": 0.75, "V2": -1.05, "V3": 0.88, "Ru2": -0.05}, "spin_polarisation_at_fermi_level_percent": 72, "list_of_orders": [{"order": "parallel spins", "energy_meV_per_magnetic_atom": 0}, {"order": "the ground state's order (spins opposed in none of the V3–V3 pairs at 2.99 Å and all of the V1–V2 pairs at 3.00 Å)", "energy_meV_per_magnetic_atom": 3.1}, {"order": "spins opposed in none of the V3–V3 pairs at 2.99 Å and half of the V1–V2 pairs at 3.00 Å", "energy_meV_per_magnetic_atom": 17.7}]}, "structure": {"cell": {"a": 4.213, "b": 12.675, "c": 6.031}, "sites": [["V", "2a", 0, 0, 0], ["V", "2d", 0, 0, 0.5], ["V", "4i", 0, 0.3326, 0], ["Ru", "4l", 0, 0.5, 0.2482], ["Ru", "8n", 0, 0.1679, 0.2541], ["Ge", "4j", 0, 0.3393, 0.5]], "relaxed_in": "r²SCAN", "starting_structure": "a calculated one from the Alexandria database"}, "ground_state": {"method": "r²SCAN", "program": "dft", "energy_above_hull_meV_per_atom": 32}, "notes_on_the_results": {"notes": ["By their coarse meshes of k-points, the list's energies can be several meV off.", "The magnetic order is undecided, since the lowest states are too close to rank with confidence. One of them has a net moment of 1.8 μB per formula unit, and the values are for another. Spins are parallel out to 2.99 Å, and opposed in all of the V1–V2 pairs at 3.02 Å and in none of the V1–V1 pairs at 4.21 Å.", "This is the lowest state found from 22 collinear starts. The list's distances and energies, per V, are from rougher runs with fewer k-points, on the structure relaxed from parallel spins. With the two compared states relaxed and with the full k-points, this state lies 1.5 meV per V below parallel spins. The list leaves out further states, from +19.9 up."]}}